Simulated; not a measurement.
{"formula": "Sr7Ni", "space_group": "C2/c", "property": "magnetic moments under pressure", "method": {"name": "r²SCAN, from cells of slightly less and more volume with the shape and atoms relaxed, at 0 K", "program": "dft", "known_error": "In our tests of r²SCAN on three strongly magnetic metals, the net moment's fall with pressure was within 12% of the measured one in two of them, but three times too small in YFe₂, and in 29 crystals whose d ln m/d ln V was 1 or more, another meta-GGA found no magnetic order in half, and typically differed by a factor of two in the rest."}, "notes": ["The remaining notes are on the crystal's structure and ground state.", "r²SCAN can give a metal moments that are too large, or that the real one lacks, and can choose the wrong order."], "values": {"log_moment_slope_with_log_volume": -0.88, "hydrostatic_bulk_modulus_GPa": 13.1}, "structure": {"cell": {"a": 14.855, "b": 7.438, "c": 14.713, "beta": 102.35}, "sites": [["Sr", "4e", 0, 0.0899, 0.25], ["Sr", "8f", 0.077, 0.4091, 0.8952], ["Sr", "8f", 0.1472, 0.072, 0.5353], ["Sr", "8f", 0.2143, 0.4115, 0.1722], ["Ni", "4c", 0.25, 0.25, 0]], "relaxed_in": "r²SCAN", "starting_structure": "a guess, made by putting other elements into another crystal's structure, and relaxing or resizing it with learned potentials"}, "ground_state": {"method": "r²SCAN", "program": "dft", "energy_above_hull_meV_per_atom": 12, "magnetic_order": "ferromagnetic", "kind_of_order_is_decided_in_this_method": false}, "notes_on_the_results": {"notes": ["With 2% less and more volume (steps of 0.02 in ln V), and the shape and atoms relaxed, in the same magnetic order, the pressure changes by +0.27 and −0.25 GPa, which is a bulk modulus of 13.1 GPa. Each 1% of volume changes a by 0.31%, b by 0.36% and c by 0.33%, and the angles too.", "The integral of the spin density's size, which is 0.38 μB per atom, changes by +1.74% when squeezed and by −1.78% when stretched, so d ln m/d ln V is −0.88. The net moment changes by +0.025 and −0.024 μB per formula unit."]}, "run_times": {"this_property": ["r²SCAN relaxation in a fixed cell, 7 runs (16 atoms, 144 k-points, spin-polarised): from 85 s to 5.3 min (both of those: 1 step) on 16 vCPUs, summing to 25 min."]}}